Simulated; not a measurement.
{"formula": "Ti5Pd6Al", "space_group": "Immm", "property": "orbital make-up of the electronic states", "method": {"name": "r²SCAN, with Löwdin's projections of the states", "program": "our DFT code", "known_error": "In our tests on 61 crystals, our DFT code and VASP agreed within 0.05 eV on a centre and 1 point on a share nine times in ten, but another choice of orbitals often changes a share by 10 to 60% of itself, and typically moves a centre by 0.1 eV, or by 0.3 for an early metal's d and 0.7 for a metal's p."}, "notes": ["Our DFT code projects the states on free atoms' orbitals, made orthogonal by Löwdin's method, and our own script averages over energy, so counts and shares are approximate.", "A shell's centre is the mean energy of the middle 80% of its filled states, over all its element's atoms, and its marks are the means around their 10% and 90% points. Its count includes its share of the bonds, so a formally empty shell has one too.", "Energies are from the Fermi level, and states are counted down to −12 eV, or −17 for Ti 3d and Al 3p. A shell may have gaps between its marks, so its centre is a mean and needn't be a level. Weight in a distant band can pull a mark far out, and the centre too.", "Densities of states are of both spins, and are converged to about 5%, except beside narrow peaks and in dips. Those at the Fermi level are averaged over about 0.1 eV, so beside a steep edge they take in its tail.", "The rest of the states lies in shells that aren't named, such as most elements' outer s, or in no orbital, as between the atoms. Most metals' empty p shells aren't projected on, so their neighbours' counts and shares take in part of that weight.", "The remaining notes are on the crystal's structure and ground state.", "r²SCAN can give a metal moments that are too large, or that the real one lacks, and can choose the wrong order."], "caution": "The crystal's structure or ground state is in some doubt; see the notes after the results.", "structure": {"cell": {"a": 4.132, "b": 7.266, "c": 12.234}, "sites": [["Ti", "2a", 0, 0, 0], ["Ti", "4i", 0, 0, 0.3175], ["Ti", "4j", 0.5, 0, 0.1516], ["Pd", "4h", 0, 0.2186, 0.5], ["Pd", "8l", 0, 0.2665, 0.1667], ["Al", "2d", 0.5, 0, 0.5]], "relaxed_in": "r²SCAN", "starting_structure": "a calculated one from the Alexandria database"}, "values": {"filled_shells": {"Ti 3d": {"electrons_per_atom": 2.8, "centre_eV": -1.96, "lower_mark_eV": -4.9, "upper_mark_eV": -0.2}, "Pd 4d": {"electrons_per_atom": 9.2, "centre_eV": -3.97, "lower_mark_eV": -5.2, "upper_mark_eV": -2.5}, "Al 3p": {"electrons_per_atom": 2.5, "centre_eV": -3.57, "lower_mark_eV": -6.0, "upper_mark_eV": -0.6}}, "states_at_the_fermi_level_per_eV_per_atom": 0.78, "mean_states_per_eV_per_atom_in_ranges_from_the_fermi_level": {"−1.5 to 0 eV": 0.69, "−0.3 to 0 eV": 0.75, "0 to 0.3 eV": 0.85, "0 to 1.5 eV": 1.04}, "shares_at_the_fermi_level_percent": {"Ti 3d": 64, "Pd 4d": 22, "Al 3p": 4, "the rest": 11}, "states_at_the_fermi_level_per_eV_per_atom_of_its_element": {"Ti 3d": 1.19, "Pd 4d": 0.34, "Al 3p": 0.33}}, "ground_state": {"method": "r²SCAN", "program": "our DFT code", "energy_above_hull_meV_per_atom": 13, "magnetic_order": "ferromagnetic", "kind_of_order_is_decided_in_this_method": false}, "notes_on_the_results": {"notes": ["Within 1.5 eV of the Fermi level the density of states, per eV and atom and averaged over about 0.1 eV, is highest (1.20) at +0.65 eV. Within 1.5 eV of the Fermi level it is lowest (0.54) at the lower end of that range.", "The remaining notes are on the crystal's structure and ground state.", "The magnetic order is undecided, since the lowest states are too close to rank with confidence."]}, "run_times": {"this_property": ["Our DFT code, r²SCAN single point with density of states (12 atoms, 9×9×9 k-mesh, 17×17×17 k-mesh for the density of states, spin-polarised): 3.7 min on 16 vCPUs (Intel Xeon)."]}}